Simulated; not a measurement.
{"material": "amorphous As₁₆Sb₁₀Te₄₈.₈Se₂₅.₂", "family": "chalcogenide glasses", "design": {"Ge": 0, "As": 16, "Sb": 10, "Si": 0, "Ga": 0, "chalcogens": {"Te": 66, "Se": 34}}, "nominal_atomic_percent": {"As": 16, "Sb": 10, "Te": 48.84, "Se": 25.16}, "method": "One small cell of this glass, which a learned potential quenched from the melt. r²SCAN-D3 in the DFT code relaxed the atoms without spin, in a cell whose volume the potential had set, and HSE06 was run on the result. A gap lies between a cell's highest filled and lowest empty levels at Γ. The gap without tail states leaves about four orbitals per hundred atoms out of each band. The formation energy is from the elements' crystals, with no correction. The quench is many orders of magnitude faster than any real melt's, and the glass has no hydrogen or pores, so a deposited film may be denser or lighter. This composition may crystallise or unmix when it is really melted. In tests r²SCAN-D3 lowered the potential's resting cells by 20 to 75 meV/atom, so the potential's structures are approximate. No glass with Sb and without Ge was compared with measurements. In such selenides this potential has given Sb four Se at 2.72 Å, where measured Ge–Ga–Sb–Se glasses have three at 2.58 Å, so this network may be its artefact.", "check_against_measurements": "None of these values has been checked against measurements.", "atoms_in_the_cell": {"As": 12, "Sb": 8, "Se": 20, "Te": 38}, "shows_crystalline_order": false, "formation_energy_ev_per_atom": 0.027, "r2scan_gap_ev": 0.319, "r2scan_gap_without_tail_states_ev": 0.899, "hse06_gap_ev": 0.49, "hse06_gap_without_tail_states_ev": 1.213, "relaxation": {"converged": true, "steps": 21, "energy_change_ev": -2.95, "largest_force_left_ev_per_angstrom": 0.052}, "structure_from_the_learned_potential": {"cubic_cell_side_angstrom": 13.726, "positions_angstrom": {"As": [[10.712, 7.597, 4.759], [7.093, 12.933, 2.446], [13.133, 7.03, 4.313], [10.501, 7.446, 2.274], [0.184, 1.23, 8.672], [3.809, 12.383, 2.055], [10.509, 12.331, 3.682], [1.916, 9.141, 4.955], [12.128, 5.473, 2.594], [1.507, 7.774, 11.777], [5.094, 3.92, 8.491], [9.31, 7.809, 9.992]], "Sb": [[0.233, 9.826, 8.006], [2.443, 4.189, 1.723], [2.153, 11.5, 12.564], [7.521, 12.328, 6.739], [8.788, 5.508, 7.363], [1.691, 4.217, 5.367], [1.441, 4.377, 10.348], [2.203, 12.985, 6.272]], "Se": [[0.133, 10.743, 5.535], [0.094, 6.731, 10.178], [13.415, 5.625, 6.243], [3.076, 5.179, 8.307], [6.85, 12.192, 0.132], [10.851, 6.463, 8.733], [0.312, 1.087, 6.279], [10.387, 13.349, 5.915], [12.762, 13.276, 3.39], [11.779, 0.044, 8.858], [9.971, 5.305, 4.973], [0.342, 3.263, 3.328], [3.403, 8.451, 10.34], [9.26, 0.26, 2.452], [13.207, 3.518, 8.842], [4.166, 2.448, 2.886], [0.226, 9.799, 11.888], [3.921, 10.551, 4.843], [1.938, 11.013, 1.395], [2.266, 8.431, 7.217]], "Te": [[10.877, 11.157, 0.32], [1.746, 11.989, 8.971], [10.255, 10.257, 7.094], [4.18, 1.111, 7.389], [4.592, 13.661, 13.556], [13.32, 3.491, 12.923], [7.682, 10.591, 3.666], [10.402, 10.237, 9.793], [6.032, 0.646, 5.388], [5.977, 4.501, 6.015], [10.082, 2.192, 5.435], [5.283, 7.169, 6.441], [6.666, 5.683, 9.946], [2.946, 6.166, 3.697], [7.85, 8.289, 6.552], [4.428, 9.672, 12.303], [5.994, 6.939, 0.228], [1.973, 1.61, 13.163], [4.199, 5.006, 13.112], [10.162, 3.519, 0.586], [13.7, 5.973, 0.478], [7.105, 5.878, 2.553], [2.906, 1.662, 10.54], [5.363, 10.813, 7.958], [2.381, 0.634, 3.125], [12.401, 9.201, 1.896], [12.154, 0.15, 11.426], [9.811, 3.362, 11.49], [7.078, 3.464, 11.55], [10.078, 7.257, 12.461], [7.86, 0.029, 9.226], [6.142, 11.803, 10.396], [9.512, 2.716, 8.083], [8.577, 9.289, 13.557], [7.648, 3.273, 1.798], [9.606, 13.127, 12.189], [5.317, 9.205, 3.087], [12.802, 13.369, 0.838]]}}, "structure_relaxed_by_dft": {"cubic_cell_side_angstrom": 13.726, "positions_angstrom": {"As": [[10.663, 7.509, 4.659], [6.89, 12.553, 2.319], [13.026, 6.65, 4.223], [10.644, 7.365, 2.168], [0.599, 1.208, 8.886], [3.906, 12.286, 1.803], [10.529, 12.52, 3.725], [1.458, 9.531, 4.906], [12.345, 4.671, 2.767], [1.508, 7.77, 11.695], [4.772, 4.102, 8.606], [8.912, 7.901, 10.295]], "Sb": [[0.23, 10.67, 8.113], [2.412, 4.183, 1.583], [2.488, 11.529, 12.106], [8.02, 12.631, 6.514], [8.392, 5.717, 7.475], [1.742, 4.284, 5.404], [1.262, 4.516, 10.408], [2.637, 13.292, 6.025]], "Se": [[0.12, 11.469, 5.55], [13.596, 6.776, 10.256], [13.266, 5.382, 6.242], [2.75, 5.33, 8.338], [6.992, 11.878, 13.687], [10.418, 6.628, 8.974], [0.661, 1.245, 6.478], [10.521, 13.658, 5.954], [12.207, 0.406, 3.142], [12.397, 13.471, 8.977], [9.497, 5.421, 5.043], [0.256, 3.094, 3.495], [3.362, 8.054, 10.142], [8.854, 0.148, 2.687], [13.161, 3.308, 9.003], [4.038, 2.483, 3.034], [0.48, 9.953, 11.433], [3.671, 10.656, 4.762], [2.182, 10.895, 0.933], [1.418, 8.538, 7.073]], "Te": [[11.057, 11.031, 0.634], [2.727, 12.103, 8.711], [10.457, 10.636, 7.941], [4.728, 1.27, 7.093], [4.947, 13.484, 13.32], [13.204, 3.01, 12.914], [7.45, 10.334, 3.667], [10.391, 10.154, 10.57], [6.576, 0.943, 5.085], [5.54, 4.919, 6.119], [10.417, 2.543, 5.45], [5.101, 7.573, 6.865], [6.291, 5.652, 10.242], [2.701, 6.247, 3.521], [7.68, 8.654, 6.996], [4.508, 9.486, 11.862], [5.671, 7.033, 0.497], [2.057, 1.668, 13.103], [4.056, 5.104, 13.119], [9.936, 3.259, 0.471], [13.427, 5.498, 0.477], [6.887, 5.483, 2.492], [3.524, 2.283, 10.789], [5.366, 10.831, 7.731], [2.42, 0.542, 2.866], [12.647, 9.042, 2.074], [12.504, 13.576, 11.665], [9.914, 3.377, 11.319], [7.222, 3.103, 10.942], [9.77, 6.819, 12.558], [8.077, 13.694, 9.1], [6.671, 11.458, 10.09], [9.136, 2.853, 7.919], [8.817, 8.72, 0.68], [7.314, 3.114, 1.212], [9.845, 13.116, 12.31], [5.115, 9.037, 3.048], [13.106, 12.938, 1.022]]}}, "run_times": ["a learned potential's quench at 0.5 K/ps in LAMMPS, 4 melts to a run, 4 runs (399 to 401 atoms): 4,709 to 5,211 s each on 4 vCPUs (AMD EPYC).", "a learned potential's quench of 6 small cells in LAMMPS (78 atoms): 169 s on 4 vCPUs (AMD EPYC).", "r²SCAN-D3 relaxation, 6 runs (78 to 82 atoms): 190 to 828 s each on 16 vCPUs (Intel Xeon).", "r²SCAN-D3 single point, 6 runs (78 to 82 atoms): 15 to 31 s each on 16 vCPUs (Intel Xeon).", "HSE06 single point, 6 runs (78 to 82 atoms): 45 to 78 s each on 16 vCPUs (Intel Xeon)."]}